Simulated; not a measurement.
{"formula": "SrYIn", "space_group": "P4/nmm", "property": "optical response and colour of a metal", "method": {"name": "r²SCAN", "program": "dft", "known_error": "In our tests on 21 metals, its reflectance near 633 nm missed the measured one by 4 percentage points in the median, but by 19 to 28 in copper, TiN and AuAl₂, and in an earlier test by 38 in VN."}, "notes": ["The spectrum is that of independent particles, without local fields or spin–orbit coupling. The free electrons' damping isn't calculated, but taken as 0.1 eV. The transitions between bands are smeared by 0.1 eV, and their lifetimes, which would smooth peaks and dips, are left out.", "A reflectance is a flat surface's at normal incidence, and the colour is that of its mirror reflection in daylight. They and ε are means over polarisations. The film is free-standing and has that mean ε, and the sunlight is AM1.5G. The sphere is far smaller than the wavelength, and a value for a range is a mean over photon energy. The dip is the lowest clear local minimum from 390 to 750 nm, and its place is only rough.", "The lowest plasmon is taken as the first energy at which ε₁ rises through zero with an ε₂ under 2, or under 5 if that zero is sharp. The strongest peak of energy loss can lie far higher. Over 8 eV ε₁ often grazes zero, so the plasmon can be many eV wide, and another zero could have counted. Its energy hasn't been tested against measurement."], "values": {"unscreened_plasma_energy_of_free_electrons_eV": 1.76, "least_unscreened_plasma_energy_over_polarisations_eV": 1.63, "polarisation_of_plasmon_and_onset": "across c", "lowest_plasmon_eV": 10.67, "interband_onset_eV": null, "reflectance_percent": {"450 nm": 51, "550 nm": 47, "633 nm": 42, "650 nm": 44}, "permittivity_at_633_nm": {"ε1": 2.0, "ε2": 11}, "dip_in_reflectance": {"wavelength_nm": 610, "reflectance_percent": 40}, "interband_ε2": {"0.5 eV": 19, "0.75 eV": 17, "1 eV": 27, "1.25 eV": 18, "1.5 eV": 13, "2 eV": 11, "3 eV": 8.7, "5 eV": 3.4}, "colour_CIELAB": {"L*": 72, "a*": -1, "b*": -7, "C*": 7}, "sunlight_absorbed_by_an_opaque_piece_percent": 53, "daylight_through_a_10_nm_film_percent": 33, "width_of_hyperbolic_range_eV": 0.0, "absorption_of_a_small_sphere_in_water_um2_per_um3": {"400 to 700 nm": 19, "700 to 1350 nm": 6.7}, "mean_interband_ε2_from_800_to_2500_nm": 19}, "structure": {"origin_choice": 2, "cell": {"a": 5.206, "c": 7.993}, "sites": [["Sr", "2c", 0.25, 0.25, 0.3591], ["Y", "2a", 0.75, 0.25, 0], ["In", "2c", 0.25, 0.25, 0.78]], "relaxed_in": "r²SCAN", "starting_structure": "a calculated one from the Alexandria database"}, "ground_state": {"method": "r²SCAN", "program": "dft", "energy_above_hull_meV_per_atom": 47, "magnetic_order": "none"}, "notes_on_the_results": {"notes": ["The free electrons' plasma energy is 1.76 eV (1.8 across c and 1.6 along c). The plasmon is given for light polarised across c, where the crystal conducts best. That polarisation's ε₁ first rises through zero at 0.34 eV, but with an ε₂ of 29 that is too damped to count as a plasmon. The lowest zero that is sharp, or has little loss, is the plasmon at 10.67 eV. By axis, the lowest plasmons are: none under 8 eV (a zero at 0.34 eV is too damped) across c and 4.86 eV (a zero at 0.29 eV is too damped) along c.", "Up to 8 eV, the mean ε₂ of the transitions between bands has local peaks of 27 at 1.0 eV, 15 at 2.6 eV and 5.0 at 5.3 eV. For light polarised across c, the ε₂ of the transitions between bands is already over 1 at 0.3 eV, the lowest energy that is looked at, so no onset is given. A clear window, in which it stays under 1 just above the plasmon, is looked for only where the plasmon lies under 5 eV.", "At 633 nm, by axis, ε is 4.5 + 10i across c and −2.9 + 14i along c. Depending on the polarisation, it reflects 37% across c and 52% along c, a contrast of 16 points by the unrounded values.", "Between 0.5 and 5 eV, a small sphere of it in water absorbs with its most prominent peak at 4.56 eV, where its cross-section for each volume is 113 μm² per μm³ and ε is −1.5 + 2.8i for the polarisation that absorbs most. The sphere's plasmon needs ε₁ near −3.5 and a small ε₂.", "From 1.75 eV to 2.07 eV, ε₁ is negative for one polarisation and positive for another, and that is the widest of several such stretches. But to count as hyperbolic it has to be larger in size than ε₂ in both, and no such range is 0.05 eV wide. Within that stretch it comes nearest at 1.88 eV, where ε is 4.0 + 11i across c and −5.1 + 18i along c."]}, "run_times": {"this_property": ["r²SCAN single point with independent-particle optics (6 atoms, 294 k-points, 147-point k-mesh for the optics, 114 bands, k·p interpolation between the k-points): 59 s on 4 vCPUs (Intel Xeon)."]}}